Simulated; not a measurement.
{"kind": "the pinning of a ferroelectric domain wall by a point defect", "material": "GaN", "phase": "wurtzite (P6₃mc), whose non-polar parent has flat hexagonal layers. That phase is assumed, and needn't be the stable one, nor switch in practice", "condition": "on its own relaxed lattice", "wall": "180° wall on (21-30), an IDB* with a kink every 2½ cells, whose step moves those kinks", "defect": "Sc in place of Ga paired with O in place of N, with a charge of +1", "site": "at (0.333, 0.667, 0) and (0.333, 0.667, −0.5) of the non-polar parent's cell", "method": "Plane-wave PAW DFT at 0 K, with no applied field and no zero-point energy, in our DFT code, whose builds are named with the runs below. The main method is r²SCAN+rVV10, on whose forces the structures were relaxed. The periodic cell has 216 sites and two walls, and is 28 Å long. Its vectors are held at the clean cell's, midway through a step. The defect repeats every 8.4 Å along the wall, one to 87 Å², and every energy is for that area. A uniform background balances its charge, with no correction. Its images make a charged sheet, whose field can attract a wall that is more polarisable than a domain. One wall was put at 8 places, 1.0 Å apart. At each, the defect began on its own site, wherever the switching had carried that, and its diffusion wasn't searched. Deep in a domain the defect lies 8.7 Å or more from either wall. Each time DFT relaxed it, the learned potential PET-MAD then relaxed 11 shaken copies, and DFT tried the lowest other forms that it found, and those from the wall's other places, if any. A wall's stated distance leaves out any slide or lean of under a fifth of a step. At its lowest place, the host's moves and any empty site count from a clean cell whose wall lies only about there, which can shift them by 0.1 Å or more. A climbing elastic band joins each place to the next. It began on the clean wall's path, and on another too where PET-MAD found a lower one from other orders of the moving rows. The values in r²SCAN, PBEsol, LDA and HSE06 are single points on the main method's structures, stretched to each one's own lattice, which tend to agree better than separate relaxations would. Our DFT code's energies are on a shifted 2×2×1 k-mesh, at a cutoff of 540 eV (510 in HSE06). Its search for lower electronic states was on for each of those points, which were closed shells, without spin.", "numerical_checks": "For 55 cases in AlN, GaN and ZnO, a cell of 1.5 or 2 times the area, with longer columns, changed 54 bindings by 0.012 eV on average (7% of their mean size, and 0.15 eV at most, though some under 0.04 eV rose by half or more), and one by 0.22 eV, or 46% (GaN's N vacancy with a charge of +3, which took another form in the wider cell). But the barrier through the defect, less the clean wall's, fell in 46 of the 47 that have one, on average by about 100% of its mean size, and in nine enough to change its sign. For three defects in PbTiO₃, at 2.25 times the area, those two changes were 27% and 87%. For six at HfO₂'s Pbca wall, at twice the area, they were 7% and 104%, and for a charged vacancy the second changed sign. At another of HfO₂'s (010) walls three bindings fell by 8 to 38%, most for a charged vacancy that had held the wall partway through a step. So barriers, and such bindings, hold only for the cell that is named. Other walls of fluorites, and the niobates, hadn't been compared so. In 16 cases VASP's bindings on the same structures differed by 4% on average. Three times as many shaken copies changed none of 15 defects in AlN, HfO₂ and PbTiO₃ by over 1 meV, but shakes can miss a lower form altogether. Only fluorites can have had such starts, and the method says if they did. ", "series": ["The 180° wall on (21-30), an IDB* with a kink every 2½ cells, whose step moves those kinks, in GaN, on its own relaxed lattice, with a defect at (0.333, 0.667, 0) and (0.333, 0.667, −0.5) of the non-polar parent's cell, in a supercell of 216 sites, changing the defect"], "lab_check": "No measured barrier or binding energy was found, nor any directly measured wall energy, so those are unchecked. The main method met five of six marks on walls' structure and gap, which were set beforehand. At GaN's (10-10) wall one domain's Ga layers lie 7.5 pm along c from the other's N layers, against a measured 8 ± 1 (7% less), and the wall expands by 4.7 pm, against 0 ± 4, which is the miss (1.7% of the planes' spacing; Labat et al., doi:10.1021/acsnano.5b03857). That plane is lower than (11-20), as is seen. The gap there is unchanged within 0.4%, where luminescence suggests a fall of 0.55% (arXiv:1607.04036). That met its mark only barely, so small changes of a gap shouldn't be trusted. In GaN with 31% Sc, the steps between facing columns are 2% larger for the metals, and 15% smaller for N, than those imaged in a film that its authors modelled at that share (arXiv:2312.08645).", "frame": "The wall lies in the xy plane, with the domain A above it and B below, and a step moves it upwards, so that B grows. From the non-polar parent, A's cations are shifted against its anions towards +x, and B's towards −x, and at a 90° wall both towards +z as well. A row is a line of atoms along x.", "meanings": "The binding energy is how far the lowest of the wall's places lies below the defect deep in the domain that it prefers. It's about zero or negative for a defect that repels the wall. The highest climb is the largest rise from any place to a later one as the wall passes, where steps beyond those calculated are taken to have the clean barrier.", "binding_energy_eV": {"r²SCAN+rVV10": 0.098, "r²SCAN": 0.091, "PBEsol": 0.101, "LDA": 0.108, "HSE06": 0.096}, "energy_deep_in_B_less_that_deep_in_A_eV": {"r²SCAN+rVV10": -0.305, "r²SCAN": -0.299, "PBEsol": -0.289, "LDA": -0.307, "HSE06": -0.298}, "clean_wall's_barrier_eV": {"r²SCAN+rVV10": 1.138, "r²SCAN": 1.135, "PBEsol": 1.095, "LDA": 1.146, "HSE06": 1.137}, "barrier_of_the_step_through_the_defect_upwards_and_downwards_eV": {"r²SCAN+rVV10": [0.689, 0.861], "r²SCAN": [0.708, 0.878], "PBEsol": [0.685, 0.84], "LDA": [0.706, 0.865], "HSE06": [0.722, 0.897]}, "highest_climb_to_pass_the_defect_upwards_and_downwards_eV": {"r²SCAN+rVV10": [1.287, 1.541], "r²SCAN": [1.277, 1.525], "PBEsol": [1.24, 1.485], "LDA": [1.3, 1.56], "HSE06": [1.289, 1.53]}, "agreement": "The methods agree on the sign of the defect's binding energy to the wall, and span 16% of the largest value. The methods agree on the sign of the barrier of the step through the defect, as the mean of its two directions, less the clean wall's, and span 10% of the largest value. The methods agree on the sign of the highest climb to pass the defect, in the harder direction, less the clean wall's barrier, and span 6% of the largest value.", "as_the_wall_passes": {"states": ["defect deep in A", "wall 3.5 Å below the pair's middle", "top of band 1", "wall 2.4 Å below the pair's middle", "top of band 2", "wall 1.4 Å below the pair's middle", "top of band 3", "wall 0.3 Å below the pair's middle", "top of band 4", "wall 0.7 Å above the pair's middle", "top of band 5", "wall 1.7 Å above the pair's middle", "top of band 6", "wall 2.8 Å above the pair's middle", "top of band 7", "wall 3.8 Å above the pair's middle", "defect deep in B"], "energies_eV": {"r²SCAN+rVV10": [0.0, -0.052, 1.117, 0.027, 0.941, -0.263, 0.878, -0.232, 0.458, -0.403, 0.869, -0.225, 0.884, -0.232, 0.833, -0.326, -0.305], "r²SCAN": [0.0, -0.052, 1.112, 0.028, 0.946, -0.253, 0.884, -0.22, 0.487, -0.39, 0.877, -0.219, 0.886, -0.227, 0.834, -0.321, -0.299], "PBEsol": [0.0, -0.046, 1.076, 0.023, 0.881, -0.261, 0.837, -0.235, 0.45, -0.39, 0.817, -0.22, 0.85, -0.225, 0.806, -0.308, -0.289], "LDA": [0.0, -0.048, 1.128, 0.026, 0.916, -0.284, 0.865, -0.255, 0.45, -0.415, 0.847, -0.232, 0.886, -0.238, 0.84, -0.327, -0.307], "HSE06": [0.0, -0.051, 1.114, 0.028, 0.958, -0.253, 0.888, -0.219, 0.503, -0.394, 0.888, -0.215, 0.895, -0.225, 0.838, -0.318, -0.298]}}, "in_r²SCAN+rVV10": {"clean_wall_energy_mJ_per_m2": 390, "single_domain": {"lattice_Å": {"a": 3.177, "c": 5.174}, "change_of_polarisation_as_the_wall_passes_by_Berry_phases_µC_per_cm2": 268.4}, "deep_in_A": {"Sc in place of Ga": {"distances_to_the_nearest_counter_ions_Å": [2.05, 2.05, 2.05, 2.06, 3.22], "Bader_charge": 1.9}, "O in place of N": {"distances_to_the_nearest_counter_ions_Å": [2.04, 2.04, 2.04, 2.05, 3.22], "Bader_charge": -1.35}, "from_the_first_part_to_the_second_Å": [-3.22, 0.0, 0.0], "furthest_move_of_a_host_atom": "N, by 0.13 Å"}, "deep_in_B": {"Sc in place of Ga": {"distances_to_the_nearest_counter_ions_Å": [2.03, 2.03, 2.04, 2.08, 3.18], "Bader_charge": 1.92}, "O in place of N": {"distances_to_the_nearest_counter_ions_Å": [2.01, 2.02, 2.02, 2.08, 3.13], "Bader_charge": -1.37}, "from_the_first_part_to_the_second_Å": [-2.08, 0.0, 0.0], "furthest_move_of_a_host_atom": "Ga, by 0.12 Å"}, "at_the_lowest_of_the_wall's_places": {"Sc in place of Ga": {"distances_to_the_nearest_counter_ions_Å": [2.0, 2.03, 2.04, 2.13, 2.98], "Bader_charge": 1.92}, "O in place of N": {"distances_to_the_nearest_counter_ions_Å": [1.97, 2.01, 2.06, 2.13, 3.22], "Bader_charge": -1.37}, "from_the_first_part_to_the_second_Å": [-2.13, -0.01, 0.0], "furthest_move_of_a_host_atom": "N, by 0.14 Å"}}, "from_the_last_filled_level_to_the_first_empty_one_on_the_k-mesh_deep_in_A_deep_in_B_and_at_the_lowest_place_eV": {"about": "The charged sheet bends the bands across this cell, which can narrow these by 1 eV or more, and in a squat cell its images can widen them. So they're neither the crystal's gap nor a lone defect's level.", "r²SCAN+rVV10": [3.02, 3.07, 3.0], "HSE06": [3.82, 3.88, 3.82], "with_the_walls_and_no_defect": {"r²SCAN+rVV10": 3.39, "HSE06": 4.23}}, "structure_in_r²SCAN+rVV10": {"about": "The atoms within 3.9 Å of the first-named part of the defect at the lowest of the wall's places, in Å from it.", "atoms": ["Sc 0.000 0.000 0.000", "N 0.485 1.906 0.381", "N 0.521 -0.652 -1.849", "N -0.076 -1.298 1.571", "O -2.129 -0.010 0.002", "Ga -2.000 -1.326 1.580", "N 2.979 -0.011 0.005", "Ga 2.467 1.813 0.359", "Ga 2.454 -0.632 -1.767", "Ga -0.137 3.030 -1.030", "Ga -0.134 0.591 -3.163", "Ga -0.134 -2.433 -2.112", "Ga -2.742 1.826 0.345", "Ga 0.555 -3.054 1.164", "Ga 0.571 2.413 2.243", "Ga -2.770 -0.646 -1.790", "Ga 0.577 -0.632 3.262", "N 0.493 2.385 -2.756", "Ga 3.119 -1.266 1.509", "N 0.479 -3.593 -0.710", "N -0.071 1.168 3.559", "N -2.083 2.969 -1.028", "N -2.090 0.581 -3.092", "N -2.086 -2.412 -2.059"]}, "run_times": ["r²SCAN+rVV10 relaxation of the unit cell in our DFT code, with starts or steps proposed by the learned potential PET-MAD, and its Berry phases (4 atoms): 25 s on 8 vCPUs (AMD EPYC).", "r²SCAN+rVV10 relaxations and elastic bands of a clean wall in our DFT code, with starts or steps proposed by the learned potential PET-MAD (108 atoms): 1,706 s on 8 vCPUs (AMD EPYC).", "r²SCAN+rVV10 single points in our DFT code, with a search for lower electronic states (108 atoms): 219 s on 8 vCPUs (AMD EPYC).", "r²SCAN+rVV10 relaxations and elastic bands of the clean wall in the defect's cell, in our DFT code, with starts or steps proposed by the learned potential PET-MAD (216 atoms): 3,558 s on 32 vCPUs (AMD EPYC).", "r²SCAN+rVV10 relaxations of the defect with the wall at one place, in our DFT code, with starts or steps proposed by the learned potential PET-MAD, 10 runs (216 atoms): 196 to 350 s each on 16 vCPUs (AMD EPYC, Intel Xeon).", "r²SCAN+rVV10 relaxations in our DFT code, where the defect's forms at the wall's places differed, from each other's: 11 s on 16 vCPUs (AMD EPYC).", "r²SCAN+rVV10 elastic bands of one step of the wall, in our DFT code, with starts or steps proposed by the learned potential PET-MAD, 7 runs (216 atoms): 1,365 to 3,499 s each on 16 vCPUs (AMD EPYC, Intel Xeon).", "r²SCAN+rVV10 single points in our DFT code, with a search for lower electronic states, 2 runs (216 atoms): 608 to 2,095 s each on 16 vCPUs (AMD EPYC).", "r²SCAN relaxation of the unit cell in our DFT code, with starts or steps proposed by the learned potential PET-MAD, and its Berry phases (4 atoms): 25 s on 8 vCPUs (AMD EPYC).", "r²SCAN single points in our DFT code, with a search for lower electronic states, 2 runs (216 atoms): 405 to 3,011 s each on 16 vCPUs (AMD EPYC).", "PBEsol relaxation of the unit cell in our DFT code, with starts or steps proposed by the learned potential PET-MAD, and its Berry phases (4 atoms): 22 s on 8 vCPUs (AMD EPYC).", "PBEsol single points in our DFT code, with a search for lower electronic states, 2 runs (216 atoms): 394 to 756 s each on 16 vCPUs (AMD EPYC).", "LDA relaxation of the unit cell in our DFT code, with starts or steps proposed by the learned potential PET-MAD, and its Berry phases (4 atoms): 28 s on 8 vCPUs (AMD EPYC).", "LDA single points in our DFT code, with a search for lower electronic states, 2 runs (216 atoms): 319 to 763 s each on 16 vCPUs (AMD EPYC).", "HSE06 relaxation of the unit cell in our DFT code, with starts or steps proposed by the learned potential PET-MAD (4 atoms): 28 s on 8 vCPUs (AMD EPYC).", "HSE06 single points in our DFT code, with a search for lower electronic states, 2 runs (216 atoms): 190 to 363 s each on one H200."]}